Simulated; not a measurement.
{"defect": "a vacancy of O", "passivant": "2 F", "place": "0.7 Å into the amorphous SiO₂ from interface 2, the C face, (000-1), of 4H-SiC under SiO₂", "stack": "SiO₂ on the polar faces of 4H-SiC", "series": ["the passivants of one O vacancy (at O256, a vacancy of O) in a stack of SiO₂ on the polar faces of 4H-SiC, by the passivant"], "model": "The clean cell has 282 atoms and is 11.1 × 11.1 Å in the plane. It repeats 15 Å of 4H-SiC and 11 Å of amorphous SiO₂, with no vacuum. In the plane the 4H-SiC has r²SCAN's lattice constant (a = 3.078 Å). The film is one small, fully bonded network of about 2.2 g/cm³, which stands in for the glass. Interface 1 has 11 Si–O bonds to the film, with one C adatom on three Si. Interface 2 has eight C–Si and three C–O bonds to the film. The cell is one of 48 networks that were annealed by switching bonds under a model of springs, with eight H atoms on chosen sorts of site. The learned potential PET-MAD relaxed the lowest, and r²SCAN chose among eight for a low energy, a clean gap, a small field in the channel and a usual density. The cell was aged until 47 anneals and pushes with PET-MAD proposed nothing that r²SCAN put 0.01 eV lower. r²SCAN then relaxed its atoms and its period. A real interface has many local structures, and this is only one.", "method": "Plane-wave PAW DFT in our DFT code, with waves that fade out about a cutoff of 510 eV and end at 561, the one k-point (¼, ¼, ¼) and 0.01 eV of Gaussian smearing. The meta-GGA r²SCAN and the screened hybrid HSE06 each relaxed all the atoms, at a fixed lattice. The learned potential PET-MAD, which knows no charge, relaxed 48 starts of the bare defect and 54 with the passivant, and proposed their forms. Rough neutral single points, and then the relaxed states' orbitals, suggested which charges could be stable with the Fermi level between about -1.6 and 4.7 eV on HSE06's scale below. No charge past ±4 was tried, nor past ±2 in a cell that differs from the clean one only by an O atom or an added H. r²SCAN relaxed the likeliest forms, and any that were built by rule, with the charge +2, +1, 0, −1 or −2 when bare and +2, +1, 0, −1 or −2 with the passivant. In each charge that the bare defect or the passivated one held, it also relaxed any new form among the lowest two that another learned potential found from those forms and 32 or more distortions. For the bare and the passivated defect that search had two rounds, whose starts and forms are counted together, repeats included. The second had more and other distortions, and handed up to twice as many forms to r²SCAN. HSE06 relaxed the lowest of them, and further starts. Each charge's lowest state was then solved again with a free spin and a search for lower electronic states. A charge counts only if it stays at the defect, and its periodic images are removed by this study's own solution of Komsa and Pasquarello's model for layered dielectrics. The single points are only of the charges that HSE06 holds. So small a cell can't show a shallow level. A layer's band edges are calculated apart, in the same functional on a k-mesh, and lined up by the potential at its inner atoms. They are the bulk material's, and lack a thin layer's confinement, though a monolayer's are those of the lone sheet. A crystal's have r²SCAN's shift from spin–orbit coupling, which nothing else has, and a glass's lie in the tails of its bands. No energy has vibrations or temperature.", "known_errors": "Against 10 measured activation energies of H₂'s reaction with dangling bonds and of the H's loss, with zero-point terms, HSE06 was 0.35 eV off on average (16% of their size). That missed our marks, but beat predicting no change between like cases. The others' mean misses were: HISS 0.36 eV (17%), r²SCAN 0.39 eV (18%). At the Si and Ge of a channel, its barriers counted from H₂ in the gas were on average 0.33 eV too low (21%), and its energies to free an H atom 0.48 eV too high (18%). Some of the measured barriers count from H₂ dissolved in the oxide, which could move that first error by 0.1 eV (6%) either way. Those are all in Si, SiGe, SiC or SiO₂, and no other material's, passivant's or step's energy was checked. r²SCAN's anharmonic X–H stretches were on average 2.6% from 12 measured ones, some of them on free surfaces. That failed our check, as it did no better between like cases than predicting no change. Against 10 measured levels of dangling bonds at Si and SiC under SiO₂, HSE06 was 0.58 eV off on average (28% of the gap). That failed our check, as it did no better between like cases than predicting no change. On Si its +1/0 levels were on average 0.31 eV too low (28%), and its 0/−1 levels 0.13 eV too high (12%). On SiC those of a C adatom over a second-layer C, which may not be the measured centre, were 2.01 eV too high (62%). On the hollow site, which was tried afterwards, its +1/0 level was 0.43 eV too low (13%), and its 0/−1 level 0.92 eV too high (28%). Against 46 measured levels of main-group defects in bulk crystals, placed in the middle of such stacks' channels, HSE06 gave a value for 43, and was 0.13 eV off on average (7% of the gap). That missed our marks, but beat predicting no change between like cases. Against 24 measured levels of transition metals placed likewise, HSE06 was 0.18 eV off on average (13% of the gap). That passed our check. Against 9 measured levels in insulators, which are less surely assigned, HSE06 gave a value for 7, and was 0.54 eV off on average (8% of the insulator's calculated gap), mostly too low. That missed our marks, but beat predicting no change between like cases. Against 36 measured valence offsets at insulators, HSE06 was 0.73 eV off on average (36% of their size), mostly too low. That missed our marks, but beat predicting no change between like cases. HSE06's isotropic hyperfine couplings were a median of 22% from 9 measured ones. That missed our marks, but beat predicting no change between like cases. This stack's HSE06 barrier for holes from 4H-SiC into amorphous SiO₂, at its (0001) face, is 0.64 eV (23%) under the median of 4 laboratories' measurements, which span 1.1 eV. This stack's HSE06 barrier for electrons from the valence edge of 4H-SiC into amorphous SiO₂, at its (0001) face, is 0.72 eV (12%) under one laboratory's measurement. A 4×4 k-mesh moved r²SCAN's formation energies of seven defects by up to 0.03 eV (about 1%) in a stack on Si that is 12 Å wide, and a Si vacancy's by 0.18 eV (about 5%) in one of 11 Å. The search for forms had one round unless the method says two, and it can miss a lower one, above all in a glass. After one round, a harder search put some charge over 0.1 eV lower in r²SCAN in 18 of 70 random defects, by 0.55 eV on average (19% of those formation energies) and up to 1.3. After two, a third round did so in 8 of 50 others, by 0.47 eV on average (23% of those formation energies) and up to 1.0. A state with fewer than two unpaired electrons had our DFT code's light search for lower electronic states, and its standard one lowered none of 180 such states. In 139 defects, VASP's r²SCAN levels on the same structures differed by 0.02 eV on average (0.8% of the first layer's HSE06 gap). In 73 cases drawn at random, a wider search from another seed found a passivated form over 0.1 eV lower in r²SCAN for 21, by up to 3.44 eV (74% of its binding energy). In 69 cases, VASP's r²SCAN binding energy on the same structures differed by 0.03 eV on average (0.5%).", "notes": ["The lone interstitial: In HSE06's charge +1 it brings the new bonds Si87–F283 and C102–F283. In HSE06's charge −1 it brings the new bonds Si113–F283, Si116–F283 and Si117–F283.", "Bare: In HSE06's charge −2 one of the stack's own H atoms has left its bond (C2–H187), which makes another defect. Its energy and levels include that reaction.", "Bare: The defect may have further levels in its own layer's wider gap, since a charge whose orbital lies in the bands of 4H-SiC can't be kept on it here.", "Bare: At a level outside the gap of 4H-SiC, one of the two charges would in time give its carrier to those bands. It stays at the defect here, since this thin cell's gap is wider or its own atoms hold it.", "With the passivant: In charge −1 the atoms ended in different forms in HSE06 and r²SCAN, so part of their difference is one of structure.", "With the passivant: The defect may have further levels in its own layer's wider gap, since a charge whose orbital lies in the bands of 4H-SiC can't be kept on it here.", "With the passivant: In charge −1 it lies 1.7 Å into the amorphous SiO₂ from interface 2, the C face, (000-1), of 4H-SiC under SiO₂.", "With the passivant: In charge −2 it lies 1.9 Å into the amorphous SiO₂ from interface 2, the C face, (000-1), of 4H-SiC under SiO₂.", "The interstitial F that some binding energies count from isn't at the named place in every charge. In HSE06 its charge −1 lies 5.1 Å into the 4H-SiC."], "conventions": "Edges, levels and orbitals count from each functional's own valence edge of 4H-SiC, where that layer comes nearest to the bare defect, though a lone interstitial inside that layer counts from the edge at its own place. A built-in field makes that edge vary with depth, which moves any energy that changes the charge. A binding energy is what it takes to remove the passivant, and a reaction energy is negative where passivation gives energy off. An energy at an edge or at mid-gap has the Fermi level there in 4H-SiC, and each defect in its lowest held charge. Atoms keep their numbers in the clean stack, added ones follow those, and z runs across the layers. Each near atom is at its periodic image nearest the defect, so a bond may cross the cell's edge. An IAO charge is an atom's charge in our DFT code's intrinsic atomic orbitals.", "band_edges_eV": {"HSE06": {"4H-SiC": {"valence": 0.0, "conduction": 3.13}, "amorphous SiO₂": {"valence": -2.32, "conduction": 5.15}}, "HISS": {"4H-SiC": {"valence": 0.0, "conduction": 3.67}, "amorphous SiO₂": {"valence": -2.64, "conduction": 5.91}}, "TASK": {"4H-SiC": {"valence": 0.0, "conduction": 2.96}, "amorphous SiO₂": {"valence": -2.08, "conduction": 6.42}}, "r²SCAN": {"4H-SiC": {"valence": 0.0, "conduction": 2.6}, "amorphous SiO₂": {"valence": -1.89, "conduction": 4.48}}, "G₀W₀ from HSE06, in the bulk crystal, on HSE06's scale, with no like correction to the defect's levels": {"known_error": "G₀W₀'s edges aren't shown to be better than the hybrids'. It has no vertex terms or vibrations, its gap of Si is 1.41 eV, or 26% over the 1.12 measured at room temperature, and a start from r²SCAN made seven crystals' gaps 6 to 15% narrower.", "4H-SiC": {"valence": -0.68, "conduction": 3.01}}}, "binding_energy_eV": {"against 2 free F atoms": {"with both in charge 0": {"HSE06": 8.45, "HISS": 8.72, "r²SCAN": 8.9}, "with both in charge −1": {"HSE06": 9.73, "HISS": 10.15, "r²SCAN": 10.24}, "with both in charge −2": {"HSE06": 10.5, "HISS": 10.78, "r²SCAN": 10.94}, "at the valence edge": {"HSE06": 8.45, "HISS": 8.72, "r²SCAN": 8.9}, "at mid-gap": {"HSE06": 8.45, "HISS": 8.72, "r²SCAN": 8.9}, "at the conduction edge": {"HSE06": 9.54, "HISS": 10.12, "r²SCAN": 9.97}}, "against 2 separate atoms of interstitial F, as found at one place 7.3 Å into the 4H-SiC": {"at the valence edge, where HSE06 gives that the charge +1": {"HSE06": 7.99, "r²SCAN": 8.8}, "at mid-gap, where HSE06 gives that the charge −1": {"HSE06": 9.25, "r²SCAN": 8.95}, "at the conduction edge, where HSE06 gives that the charge −1": {"HSE06": 7.21, "r²SCAN": 7.43}}}, "reaction_energy_at_mid-gap_eV": {"exchanging atoms with F₂ molecules": {"HSE06": -6.9, "HISS": -7.42, "r²SCAN": -7.18}, "from 2 HF, giving off H₂": {"HSE06": -1.09, "HISS": -1.34, "r²SCAN": -1.55}}, "effect on the gap of 4H-SiC": {"bare, it is neutral across the gap; with the passivant, it has a deep level in the gap": ["HSE06", "HISS", "TASK", "r²SCAN"]}, "lowest_held_charges_as_the_Fermi_level_rises_through_that_gap": {"bare": {"HSE06": ["0"], "HISS": ["0"], "TASK": ["0"], "r²SCAN": ["0"]}, "passivated": {"HSE06": ["0", "−2"], "HISS": ["0", "−2"], "TASK": ["0", "−2"], "r²SCAN": ["0", "−1", "−2"]}}, "charge_transition_levels_eV": {"bare": {"+1/0": {"HSE06": -0.66, "HISS": -0.26, "TASK": -0.74, "r²SCAN": -0.93}, "0/−1, which are never the lowest together in HSE06": {"HSE06": 3.97, "HISS": 4.42, "TASK": 3.55, "r²SCAN": 3.38}, "0/−2": {"HSE06": 3.61, "HISS": 4.0, "TASK": 3.09, "r²SCAN": 3.09}, "−1/−2, which are never the lowest together in HSE06": {"HSE06": 3.26, "HISS": 3.58, "TASK": 2.63, "r²SCAN": 2.79}}, "passivated": {"0/−1, which are never the lowest together in HSE06": {"HSE06": 2.69, "HISS": 2.99, "TASK": 2.16, "r²SCAN": 2.04}, "0/−2": {"HSE06": 2.59, "HISS": 2.97, "TASK": 2.14, "r²SCAN": 2.06}, "−1/−2, which are never the lowest together in HSE06": {"HSE06": 2.49, "HISS": 2.95, "TASK": 2.12, "r²SCAN": 2.09}}}, "agreement_of_the_functionals": {"spread_of_the_binding_energy_at_mid-gap": "0.45 eV, or 5% of HSE06's binding energy", "all_give_the_reaction_with_the_elements_one_sign": true}, "bare_at_mid-gap_in_HSE06": [{"charge": "0", "net_spin_moment_mu_B": 0, "atoms": [{"atom": "C3", "bonds_angstrom": {"Si17": 1.899, "Si18": 1.903, "Si20": 1.98, "Si214": 2.029}, "bond_angles_degrees": [93.6, 102.2, 104.2, 104.6, 107.6, 140.9], "iao_charge": -1.04, "iao_charge_in_the_clean_stack": -0.56}, {"atom": "Si214", "bonds_angstrom": {"O261": 1.603, "O271": 1.64, "O242": 1.66, "C3": 2.029}, "bond_angles_degrees": [101.3, 102.5, 103.0, 105.5, 119.4, 122.0], "iao_charge": 1.62, "iao_charge_in_the_clean_stack": 1.79}], "distances_across_the_defect_angstrom": {"C3–Si214": 2.03}, "new_bonds_angstrom": {"C3–Si214": 2.03}, "largest_move_of_a_host_atom_angstrom": {"within 5 Å": 0.52, "beyond": 0.2}, "included_correction_for_periodic_images_eV": 0.0}], "passivated_in_HSE06": [{"charge": "0", "net_spin_moment_mu_B": 0, "atoms": [{"atom": "F283", "bonds_angstrom": {"Si214": 1.568}, "iao_charge": -0.54}, {"atom": "F284", "bonds_angstrom": {"C3": 1.426}, "iao_charge": -0.32}, {"atom": "C3", "bonds_angstrom": {"F284": 1.426, "Si17": 1.883, "Si20": 1.894, "Si18": 1.896}, "bond_angles_degrees": [100.3, 109.3, 110.3, 111.1, 111.4, 114.1], "iao_charge": -0.5, "iao_charge_in_the_clean_stack": -0.56}, {"atom": "Si214", "bonds_angstrom": {"F283": 1.568, "O261": 1.604, "O271": 1.606, "O242": 1.628}, "bond_angles_degrees": [102.8, 104.8, 106.8, 110.6, 111.0, 120.5], "iao_charge": 1.88, "iao_charge_in_the_clean_stack": 1.79}], "distances_across_the_defect_angstrom": {"C3–Si214": 3.91}, "new_bonds_angstrom": {"C3–F284": 1.43, "Si214–F283": 1.57}, "largest_move_of_a_host_atom_angstrom": {"within 5 Å": 1.09, "beyond": 0.07}, "included_correction_for_periodic_images_eV": 0.0, "near_atoms_angstrom": {"Si214": [-1.24, 0.11, -0.61], "O261": [0.05, 0.83, -1.23], "F284": [1.32, -0.16, 0.86], "O271": [-1.53, 0.82, 0.81], "O242": [-1.29, -1.51, -0.45], "C3": [1.4, 0.03, 2.27], "Si208": [1.33, 1.69, -1.7], "C14": [-1.57, 0.78, 2.24], "F283": [-2.4, 0.39, -1.63], "O273": [2.29, 2.01, -0.43], "O260": [1.59, -1.73, -2.02], "Si18": [0.13, 1.31, 2.86], "C13": [-0.72, -2.22, 2.26], "Si17": [0.97, -1.7, 2.87], "H187": [2.17, -2.89, 1.15], "O275": [3.69, -0.41, -0.98], "O262": [-3.31, 2.43, -0.2], "Si20": [3.16, 0.59, 2.72], "C2": [2.25, -2.89, 2.25], "O249": [-4.87, 0.12, -0.17], "O276": [-2.7, -0.69, -4.4]}}, {"charge": "−1", "net_spin_moment_mu_B": 1, "atoms": [{"atom": "F283", "bonds_angstrom": {"Si214": 1.617}, "iao_charge": -0.57}, {"atom": "F284", "bonds_angstrom": {"Si214": 1.682}, "iao_charge": -0.58}, {"atom": "C3", "bonds_angstrom": {"Si20": 1.83, "Si18": 1.833, "Si17": 1.842}, "bond_angles_degrees": [114.4, 115.8, 118.7], "iao_charge": -0.81, "iao_charge_in_the_clean_stack": -0.56}, {"atom": "Si214", "bonds_angstrom": {"F283": 1.617, "O271": 1.663, "F284": 1.682, "O261": 1.699, "O242": 1.737}, "iao_charge": 1.84, "iao_charge_in_the_clean_stack": 1.79}], "distances_across_the_defect_angstrom": {"C3–Si214": 3.82}, "new_bonds_angstrom": {"Si214–F283": 1.62, "Si214–F284": 1.68}, "largest_move_of_a_host_atom_angstrom": {"within 5 Å": 0.87, "beyond": 0.08}, "hirshfeld_spins": {"C3": 0.6}, "hyperfine_couplings_MHz": [{"atom": "F284", "isotope": "F-19", "isotropic": 198.2, "principal_values": [150.1, 150.6, 293.8]}, {"atom": "C3", "isotope": "C-13", "isotropic": 109.2, "principal_values": [42.1, 42.3, 243.2]}, {"atom": "Si20", "isotope": "Si-29", "isotropic": 36.0, "principal_values": [34.3, 35.3, 38.4]}, {"atom": "C35", "isotope": "C-13", "isotropic": 29.3, "principal_values": [24.7, 24.9, 38.3]}], "localised_orbitals": [{"eV": 0.45, "spin": "up", "filling": 1.0, "share_on_the_near_atoms": 0.6, "largest_shares": {"C3": 0.38, "C35": 0.07}}, {"eV": 3.2, "spin": "down", "filling": 0.0, "share_on_the_near_atoms": 0.73, "largest_shares": {"C3": 0.53}}], "included_correction_for_periodic_images_eV": 0.15}, {"charge": "−2", "net_spin_moment_mu_B": 0, "atoms": [{"atom": "F283", "bonds_angstrom": {"Si214": 1.608}, "iao_charge": -0.56}, {"atom": "F284", "bonds_angstrom": {"Si214": 1.633}, "iao_charge": -0.56}, {"atom": "C3", "bonds_angstrom": {"Si20": 1.777, "Si18": 1.782, "Si17": 1.79}, "bond_angles_degrees": [111.7, 112.6, 115.5], "iao_charge": -1.19, "iao_charge_in_the_clean_stack": -0.56}, {"atom": "Si214", "bonds_angstrom": {"F283": 1.608, "F284": 1.633, "O271": 1.651, "O261": 1.737, "O242": 1.779}, "iao_charge": 1.85, "iao_charge_in_the_clean_stack": 1.79}], "distances_across_the_defect_angstrom": {"C3–Si214": 3.73}, "new_bonds_angstrom": {"Si214–F283": 1.61, "Si214–F284": 1.63}, "largest_move_of_a_host_atom_angstrom": {"within 5 Å": 0.89, "beyond": 0.1}, "localised_orbitals": [{"eV": 2.2, "spin": "both", "filling": 1.0, "share_on_the_near_atoms": 0.73, "largest_shares": {"C3": 0.55}}], "included_correction_for_periodic_images_eV": 0.44}], "higher_forms_with_the_passivant": {"charge 0": {"r²SCAN": [{"eV_higher": 0.95, "net_spin_moment_mu_B": 0, "new_bonds_angstrom": {"C3–C32": 1.84, "Si17–F284": 1.61, "Si214–F283": 1.57}, "broken_bonds_angstrom": {"Si17–C32": 2.69}}, {"eV_higher": 1.58, "net_spin_moment_mu_B": 0, "new_bonds_angstrom": {"C3–F283": 1.45, "Si214–F284": 1.61}}]}, "charge −1": {"HSE06": [{"eV_higher": 0.05, "net_spin_moment_mu_B": 1, "new_bonds_angstrom": {"Si17–F284": 1.66, "Si214–F283": 1.57}, "broken_bonds_angstrom": {"Si17–C32": 2.66}}], "r²SCAN": [{"eV_higher": 0.29, "net_spin_moment_mu_B": 1, "new_bonds_angstrom": {"Si201–F284": 1.73, "Si214–F283": 1.58}}]}, "charge −2": {"HSE06": [{"eV_higher": 0.16, "net_spin_moment_mu_B": 0, "new_bonds_angstrom": {"Si17–F284": 1.65, "Si214–F283": 1.58}, "broken_bonds_angstrom": {"Si17–C32": 2.87}}], "r²SCAN": [{"eV_higher": 0.11, "net_spin_moment_mu_B": 0, "new_bonds_angstrom": {"Si17–F284": 1.65, "Si214–F283": 1.58}, "broken_bonds_angstrom": {"Si17–C32": 2.91}}, {"eV_higher": 0.21, "net_spin_moment_mu_B": 0, "new_bonds_angstrom": {"Si201–F284": 1.69, "Si214–F283": 1.58}}, {"eV_higher": 0.5, "net_spin_moment_mu_B": 0, "new_bonds_angstrom": {"Si196–F283": 1.6, "Si214–F284": 1.59}, "broken_bonds_angstrom": {"C10–Si196": 2.9}}]}}, "charges_tried_and_not_held_with_the_passivant": {"r²SCAN": {"+2": "a hole lay in the stack's own filled states, wholly or in part", "+1": "a hole lay in the stack's own filled states, wholly or in part"}}, "run_times": ["r²SCAN relaxation in our DFT code, 41 runs (281 to 283 atoms): 48 to 423 s each on 16 vCPUs (AMD EPYC, AMD EPYC 9755, Intel Xeon).", "search of the defect's forms with the learned potential PET-MAD, 6 runs (281 to 283 atoms): 319 to 507 s each on 16 vCPUs (AMD EPYC, Intel Xeon).", "r²SCAN single point with a search for lower states in our DFT code, 10 runs (281 to 283 atoms): 100 to 412 s each on 16 vCPUs (AMD EPYC, AMD EPYC 9755, Intel Xeon, Intel Xeon 6975P-C).", "r²SCAN rough single points on the proposed forms in our DFT code, 14 runs (281 to 283 atoms): 27 to 239 s each on 16 vCPUs (AMD EPYC, AMD EPYC 9755, Intel Xeon, Intel Xeon 6975P-C).", "relaxations with a learned potential, and not DFT, 19 runs (281 to 283 atoms): 7 to 29 s each on one shared H100.", "HSE06 relaxation in our DFT code, 4 runs (282 to 283 atoms): 221 to 1,513 s each on 16 vCPUs (AMD EPYC, Intel Xeon 6975P-C, Intel Xeon Platinum 8488C).", "HSE06 single point with a search for lower states in our DFT code, 6 runs (281 to 282 atoms): 29 to 62 s each on one H200.", "HSE06 relaxation in our DFT code, 5 runs (281 atoms): 13 to 28 s each on one H200.", "HISS single point with a search for lower states in our DFT code, 5 runs (281 to 282 atoms): 44 to 56 s each on one H200.", "TASK single point with a search for lower states in our DFT code, 5 runs (281 to 282 atoms): 84 to 288 s each on 16 vCPUs (AMD EPYC, Intel Xeon).", "r²SCAN relaxation in our DFT code, 20 runs (282 to 283 atoms): 10 to 18 s each on one H100.", "r²SCAN single point with a search for lower states in our DFT code, 3 runs (283 atoms): 11 to 13 s each on one H100.", "HSE06 relaxation in our DFT code, 5 runs (283 atoms): 15 to 24 s each on one H100.", "HSE06 single point with a search for lower states in our DFT code, 3 runs (283 atoms): 31 to 35 s each on one H100.", "HISS single point with a search for lower states in our DFT code, 3 runs (283 atoms): 45 to 46 s each on one H100.", "TASK single point with a search for lower states in our DFT code, 3 runs (283 atoms): 11 to 13 s each on one H100.", "HSE06 single point with a search for lower states in our DFT code, 3 runs (283 atoms): 479 to 1,158 s each on 32 vCPUs (AMD EPYC, AMD EPYC 9755)."]}